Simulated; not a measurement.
{"formula": "Cu2CdSnTeSe3", "space_group": "Cm", "property": "Seebeck coefficient against doping and temperature", "of": {"carriers": "electrons"}, "method": {"name": "Boltzmann equation at a constant relaxation time, on r²SCAN's bands with spin–orbit coupling and without rVV10", "program": "The DFT code and BoltzTraP2 26.3.1", "known_error": "In our tests on six undoped semimetals at 300 K, it had the wrong sign in four, and missed the measured coefficients by 9 to 177 μV/K. In later tests with the DFT code on ScAs and WSi₂, whose bands overlap by over 1 eV, it had the right signs, and missed their small coefficients by up to 7 μV/K. In our tests on 18 doped crystals with gaps under 1 eV in r²SCAN, it missed 76 measured coefficients by 24 μV/K in the median, and nine in ten by under 100."}, "notes": ["BoltzTraP2 interpolated the bands from 393 k-points that symmetry leaves distinct, and misses further points near the edges by about 2 meV.", "The undoped values hang on the gap, and the coefficient above all on the assumption that electrons and holes have the same relaxation time.", "Each mass is that of one parabolic band with as many electrons and the same conductivity or Seebeck coefficient. Those are of the electrons alone, and count the undoped crystal's own among them.", "The values without an axis are for grains of all orientations side by side. In so low a symmetry the axes are the conductivity's principal ones, which are found anew at each doping and temperature.", "While one sign of carrier conducts, the coefficient depends on how the relaxation time changes with energy, and not on its length. The second set of values has scattering in proportion to the density of states, which in doped crystals missed measurements by more, nearly always falling short, and sometimes had the wrong sign.", "Doping only moves the Fermi level in the static crystal's bands, which is crude at 10²¹ per cm³. Phonon drag and polarons are left out, and whether the crystal can be so doped or so heated isn't calculated.", "The remaining notes are on the crystal's structure and ground state.", "r²SCAN+rVV10 puts Cu's and Ag's filled d levels too high, so such a compound's gap is typically 0.6 to 1.1 eV too narrow, and can close."], "caution": "Some of these results are doubtful; see the notes after them.", "structure": {"cell": {"a": 8.385, "b": 8.365, "c": 7.141, "beta": 125.45}, "sites": [["Cu", "4b", 0, 0.237, 0], ["Cd", "2a", 0.4948, 0, 0.4763], ["Sn", "2a", 0.98, 0, 0.4839], ["Te", "2a", 0.383, 0, 0.777], ["Se", "2a", 0.8825, 0, 0.7668], ["Se", "4b", 0.352, 0.257, 0.2074]], "relaxed_in": "r²SCAN+rVV10", "starting_structure": "a calculated one from the Open Quantum Materials Database"}, "values": {"net_doping_per_cm3": [1e+18, 1e+19, 1e+20, 1e+21], "seebeck_coefficient_microvolt_per_K": {"300 K": [-90, -75, -44, null], "600 K": [-85, -123, -89, null], "900 K": [-74, -100, -125, null]}, "seebeck_coefficient_with_scattering_by_density_of_states_microvolt_per_K": {"300 K": [-48, 26, -3, null], "600 K": [-32, -3, 7, null], "900 K": [-25, -17, 12, null]}, "seebeck_coefficient_by_axis_microvolt_per_K": {"best conducting": {"300 K": [-97, -73, -43, null], "600 K": [-54, -124, -87, null], "900 K": [-44, -78, -129, null]}, "second": {"300 K": [-71, -75, -47, null], "600 K": [-95, -114, -93, null], "900 K": [-87, -109, -124, null]}, "third": {"300 K": [-109, -78, -42, null], "600 K": [-114, -134, -87, null], "900 K": [-98, -117, -123, null]}}, "conductivity_over_relaxation_time_1e18_per_ohm_m_s": {"300 K": [0.57, 2.1, 10, null], "600 K": [1.5, 2.2, 9.9, null], "900 K": [3.2, 3.5, 9.1, null]}, "conductivity_over_relaxation_time_by_axis_1e18_per_ohm_m_s": {"best conducting": {"300 K": [0.63, 2.4, 11, null], "600 K": [1.6, 2.4, 11, null], "900 K": [3.6, 3.8, 9.7, null]}, "second": {"300 K": [0.63, 2.1, 11, null], "600 K": [1.6, 2.2, 10, null], "900 K": [3.3, 3.7, 9.7, null]}, "third": {"300 K": [0.45, 1.8, 9.1, null], "600 K": [1.2, 1.9, 8.6, null], "900 K": [2.7, 3.0, 7.9, null]}}, "undoped_seebeck_coefficient_microvolt_per_K": {"300 K": -72, "600 K": -77, "900 K": -71}, "undoped_seebeck_coefficient_with_scattering_by_density_of_states_microvolt_per_K": {"300 K": -67, "600 K": -36, "900 K": -26}, "undoped_seebeck_coefficient_by_axis_microvolt_per_K": {"best conducting": {"300 K": -40, "600 K": -43, "900 K": -40}, "second": {"300 K": -85, "600 K": -88, "900 K": -84}, "third": {"300 K": -102, "600 K": -108, "900 K": -95}}, "undoped_conductivity_over_relaxation_time_1e18_per_ohm_m_s": {"300 K": 0.45, "600 K": 1.4, "900 K": 3.2}, "undoped_conductivity_over_relaxation_time_by_axis_1e18_per_ohm_m_s": {"best conducting": {"300 K": 0.52, "600 K": 1.6, "900 K": 3.5}, "second": {"300 K": 0.49, "600 K": 1.6, "900 K": 3.3}, "third": {"300 K": 0.34, "600 K": 1.2, "900 K": 2.6}}, "undoped_carriers_of_each_sign_per_cm3": {"300 K": 1.1e+18, "600 K": 6.1e+18, "900 K": 2e+19}, "fermi_level_above_the_conduction_band_bottom_eV": {"300 K": [0.07, 0.19, 0.38, null], "600 K": [0.11, 0.16, 0.36, null], "900 K": [0.14, 0.16, 0.32, null]}, "conductivity_mass_in_electron_masses": {"300 K": [0.08, 0.13, 0.27, null], "600 K": [0.14, 0.17, 0.28, null], "900 K": [0.22, 0.23, 0.32, null]}, "seebeck_mass_in_electron_masses": {"300 K": [0.06, 0.12, 0.32, null], "600 K": [0.13, 0.16, 0.34, null], "900 K": [0.23, 0.25, 0.37, null]}, "highest_power_factor_over_relaxation_time_1e10_W_per_m_K2_s": {"300 K": 2.5, "600 K": 8.8, "900 K": 17}, "doping_at_that_power_factor_per_cm3": {"300 K": 3e+20, "600 K": 3e+20, "900 K": 3e+20}, "seebeck_coefficient_at_that_power_factor_microvolt_per_K": {"300 K": -35, "600 K": -65, "900 K": -92}, "with_a_coefficient_of_at_least_100_microvolt_per_K": {"highest_power_factor_over_relaxation_time_1e10_W_per_m_K2_s": {"600 K": 7.4, "900 K": 17}, "doping_at_that_power_factor_per_cm3": {"600 K": 7e+19, "900 K": 2e+20}, "seebeck_coefficient_at_that_power_factor_microvolt_per_K": {"600 K": -101, "900 K": -101}}, "gap_of_these_bands_eV": 0.01}, "ground_state": {"method": "r²SCAN+rVV10", "program": "dft", "energy_above_hull_meV_per_atom": 21, "magnetic_order": "none"}, "notes_on_the_results": {"notes": ["The undoped crystal's own electrons and holes change the coefficient by 10 μV/K or more up to 10¹⁸ per cm³ at 300 K, up to 10¹⁹ at 600 K and up to 10¹⁹ at 900 K, and the second set's often at heavier doping and lower temperature too. Those values hang on the gap, and on giving electrons and holes the same relaxation time. r²SCAN usually makes a gap too narrow. HSE06 gives these bands a gap of 0.53 eV.", "The bands have next to no gap or overlap, against a gap or overlap of under 0.05 eV without spin–orbit coupling. A narrow gap or an overlap can change much with the method, and these results with it.", "Within 0.3 eV of their bottom, the conduction bands have minima at Γ (one valley) and at the zone-boundary point k = (0, 1, 0) (one valley, 0.20 eV higher). Here k is in the reciprocal axes of the conventional cell. Valleys with a barrier of under 15 meV between them count as one.", "If the real crystal has a gap, even HSE06 may leave it too narrow or closed, since the structure was relaxed without one, which can move the bonds that set it.", "A null Seebeck coefficient at one doping is where the Fermi level would lie over 0.5 eV beyond the gap, which wasn't calculated.", "The highest power factor is sought among the dopings of 10¹⁷ to 10²¹ per cm³ that give the coefficient the carriers' own sign, and leave the Fermi level within 0.5 eV of the gap. At 300 and 600 K it is still rising at one of those limits. At 300, 600 and 900 K its coefficient is under 100 μV/K in size, so the carriers' own conduction of heat would leave a poor thermoelectric."]}, "run_times": {"this_property": ["r²SCAN single point (8 atoms, 48 k-points): 13 s on 4 vCPUs (AMD EPYC).", "r²SCAN single point (8 atoms, 420 k-points): 29 s on 16 vCPUs (AMD EPYC).", "r²SCAN single point with band energies (8 atoms, 245 k-points, bands at 334 k-points): 28 s on 16 vCPUs (AMD EPYC).", "r²SCAN single point with band energies, 2 runs (8 atoms, 245 k-points): 57 s (bands at 15 k-points) and 79 s (bands at 5 k-points) on 4 vCPUs.", "r²SCAN+SOC single point with band energies, 4 runs (8 atoms, 245 k-points): from 49 s (bands at 33 k-points) to 3.1 min (bands at 156 k-points) on 16 vCPUs, summing to 6.8 min.", "BoltzTraP2, band interpolation and Boltzmann transport (8 atoms, 10 bands, 393 irreducible k-points): 15 s on 4 vCPUs (AMD EPYC).", "BoltzTraP2, band interpolation and search for valleys (8 atoms, 10 bands, 393 irreducible k-points): 13 s on 4 vCPUs (AMD EPYC).", "Together these used 2.3 vCPU-hours."]}}